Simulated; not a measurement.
{"formula": "NiPt6Cu", "space_group": "P4/mmm", "property": "Bader charges", "method": {"name": "r²SCAN, with Bader's analysis of the density", "program": "our DFT code", "known_error": "In our tests on over 100 crystals, our DFT code's and VASP's mean charges of an element differed by 0.01 e in the median, and by about 0.3 e at most, in perchlorates, where our DFT code's match a calculation with all the electrons."}, "notes": ["A Bader charge is not an oxidation state: in a salt it's usually smaller, and in an alloy it also counts how the atoms share the space.", "Our own script averages the atoms' charges, and gives any maximum of the density on a bond between two like atoms of a non-metal or metalloid to those atoms.", "Electrons between the atoms, as in an electride, count as an atom's unless the density has a maximum there.", "The values leave out spin–orbit coupling.", "The remaining notes are on the crystal's structure and ground state.", "r²SCAN can give a metal moments that are too large, or that the real one lacks, and can choose the wrong order."], "values": {"mean_charges_e": {"Ni": 0.58, "Pt": -0.18, "Cu": 0.49}, "mean_basin_volumes_Å3": {"Ni": 9.8, "Pt": 15.9, "Cu": 9.9}}, "structure": {"cell": {"a": 3.865, "c": 7.697}, "sites": [["Ni", "1a", 0, 0, 0], ["Pt", "1c", 0.5, 0.5, 0], ["Pt", "1d", 0.5, 0.5, 0.5], ["Pt", "4i", 0, 0.5, 0.248], ["Cu", "1b", 0, 0, 0.5]], "relaxed_in": "r²SCAN", "starting_structure": "a calculated one from the Alexandria database"}, "ground_state": {"method": "r²SCAN", "program": "our DFT code", "energy_above_hull_meV_per_atom": 8, "magnetic_order": "antiferromagnetic"}, "run_times": {"this_property": ["Our DFT code, r²SCAN single point with Bader charges (16 atoms, 392 k-points, spin-polarised): 49 s on 16 vCPUs (AMD EPYC)."]}}